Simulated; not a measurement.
{"formula": "Sc2Zr", "space_group": "Cmcm", "property": "plasma frequency and Fermi velocity", "method": {"name": "r²SCAN", "program": "The DFT code and BoltzTraP2 26.3.1", "known_error": "In our tests on 28 metals, its plasma frequencies missed the measured ones by 13% in the median and were mostly too high, most of all in the magnets Fe and FeSn, at 1.7 and 2.6 times the measured."}, "notes": ["BoltzTraP2 interpolated the bands from 1630 irreducible k-points. The sums over the Fermi surface are at 300 K, without spin–orbit coupling. The plasma frequency is Drude's, unscreened. All electrons are taken to have one mean free path λ, which isn't calculated. Correlations that make electrons heavier are left out.", "These are the figures of the magnetic order that is given, and can change much with that order."], "caution": "The crystal's structure or ground state is in some doubt; see the notes after the results.", "structure": {"cell": {"a": 9.962, "b": 5.697, "c": 5.111}, "sites": [["Sc", "8g", 0.1636, 0.1695, 0.25], ["Zr", "4c", 0, 0.6609, 0.25]], "relaxed_in": "r²SCAN", "starting_structure": "a calculated one from the Alexandria database"}, "values": {"plasma_frequency_eV": 2.83, "rms_fermi_velocity_1e5_m_per_s": 2.47, "resistivity_times_mean_free_path_1e-16_ohm_m2": 16.2, "lowest_plasma_frequency_eV": 2.09, "highest_plasma_frequency_eV": 3.58, "resistivity_times_mean_free_path_along_best_axis_1e-16_ohm_m2": 10.2, "resistivity_times_mean_free_path_along_worst_axis_1e-16_ohm_m2": 29.4, "spin_polarisation_of_current_percent": -36}, "ground_state": {"method": "r²SCAN", "program": "dft", "energy_above_hull_meV_per_atom": 23, "magnetic_order": "ferromagnetic", "kind_of_order_is_decided_in_this_method": false}, "notes_on_the_results": {"notes": ["The plasma frequency is 3.58 eV along c, 2.63 along b and 2.09 along a, with a root mean square of 2.83.", "The resistivity times λ is 10.2 × 10⁻¹⁶ Ω m² along c, 19.1 along b and 29.4 along a, with a harmonic mean of 16.2.", "The mean plasma frequency is 1.61 eV for the majority spin and 2.33 eV for the minority spin, which add in squares. In these sums the two spins have 0.38 and 0.84 states per eV and atom, with root-mean-square velocities of 2.52 and 2.44 × 10⁵ m/s. With one relaxation time, the current's spin polarisation is 36%, in favour of the minority spin.", "The remaining notes are on the crystal's structure and ground state.", "Another structure of this formula, one from the Materials Project in space group C2/m, lies 18 meV per atom below the crystal.", "The magnetic order is undecided, since the lowest states are too close to rank with confidence. DFT often gives a metal weak moments that the real one lacks, so this one's may not be real."]}, "run_times": {"this_property": ["r²SCAN single point with band energies, 8 runs (6 atoms, 640 k-points, spin-polarised): from 13 s (bands at 258 k-points) to 65 s (bands at 815 k-points) on 16 vCPUs, summing to 3.5 min.", "BoltzTraP2, band interpolation and Boltzmann transport, 4 runs (6 atoms, 16 bands): from 6 s (92 irreducible k-points) to 17 s (1,630 irreducible k-points) on 4 vCPUs (AMD EPYC), summing to 38 s.", "Together these used 58 vCPU-minutes."]}}